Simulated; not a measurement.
{"subject": "Segregation of H as an interstitial to the (101)[010] symmetric tilt boundary of CuAl2 (θ phase)", "series": ["Guests as interstitials at the (101)[010] symmetric tilt boundary of CuAl2 (θ phase), in which the guest changes", "H as an interstitial at the grain boundaries of CuAl2 (θ phase), in which the boundary changes"], "method": "Plane-wave PAW r²SCAN, at a cutoff of 510 eV, with no spin–orbit coupling, zero-point energy or entropy. The periodic cell has 168 sites and one guest for every 0.92 nm² of the boundary, 9.8 Å from its images. Its size is fixed, and its second boundary, whose atoms are held, is 13.3 Å away. The learned potential PET-MAD proposed forms at the boundary from 66 starts. r²SCAN relaxed 9 of those forms, mostly the likeliest to be lowest. The perfect crystal, in a cell of 96 sites, was searched likewise. Throughout, the perfect crystal included, the guest is an added atom. It may prefer another sort of site, which isn't compared here. A guest beside a vacancy wasn't tried, and a large one may lie lower there. Relaxations ran to 0.015 eV/Å, looser than the program's default, on 4 k-points with a Gaussian smearing of 0.25 eV. Each energy is a single point on 23 k-points, at a smearing of 0.15 eV, with a search for lower electronic states, extrapolated to no smearing. In those the program solves a few k-points and interpolates to the rest, which isn't its default, and the search's trials take a coarser mesh. The other cells' meshes are about as dense. The other methods are such single points on r²SCAN's lowest structures, scaled to their own volume of CuAl2: PBEsol (480 eV, lengths × 1.0011) and RPBE (480 eV, lengths × 1.0199). Neighbours are an element's atoms up to 1.25 times as far as its nearest. A Bader charge is left out where the program warned that the basins are ill-defined. A segregation energy is a form's energy less that of the guest's lowest form in the perfect crystal, so a negative one means that the boundary binds it. Whether the guest would dissolve or precipitate isn't tested.", "known_errors": "In our tests on 6 cases in conducting compounds, twice the area moved the lowest segregation energy by 0.03 eV on average (3% of the mean size, and at most 0.05 eV), and the change in the work of separation by 0.02 eV on average (2% of the mean size, and at most 0.03 eV). Harder searches on other potentials found a form over 0.05 eV lower, in the bulk or at the boundary, in 1 of 20 random cases, and on the faces in 1 of 20. The wider cells were of NiAl, RuAl and TiN, the searches were in those, ZrN and TaN, and neither had a silicide or an antisite. An added guest in a conducting compound has many forms. ", "lab_check": "Too few measurements could be compared to pass or fail our segregation energies in conducting compounds. Against the only one, a loosely measured free energy in NiAl, r²SCAN bound the guest too strongly, by 438% of the measured size.", "clean_boundary": {"method": "r²SCAN", "crystal": "θ phase", "disorientation_deg": 77.37, "energy_J_m2": 0.232, "excess_volume_A": 0.16, "work_of_separation_J_m2": 2.21, "roomiest_hole_radius_A": 1.97, "roomiest_hole_radius_in_the_bulk_A": 1.85, "repeat_in_coincidence_cells": 1, "found_by": "A search of 2,770 trials on interatomic potentials, ranked by the learned PET-MAD, varied the grains' slide, the boundary's number of atoms and its repeat, at the crystal's composition. r²SCAN relaxed the lowest candidates, and this is the lowest of those that ended soundly, or the simplest that ties with it. Another form lies within 3% of its energy."}, "in_the_perfect_crystal": [{"form": "interstitial", "r²SCAN": {"nearest_site_of_the_clean_cell_A": 1.35, "guest_to_neighbours_A": {"Al": [1.64, 1.64]}, "guest_Voronoi_volume_A3": 11.4, "largest_move_of_the_host_A": 0.28, "guest_Bader_charge_e": -0.94}}, {"form": "interstitial", "r²SCAN": {"nearest_site_of_the_clean_cell_A": 1.49, "guest_to_neighbours_A": {"Cu": [1.65], "Al": [1.74, 1.75]}, "guest_Voronoi_volume_A3": 9.3, "largest_move_of_the_host_A": 0.25, "above_the_lowest_eV": 0.48}}], "at_the_boundary": [{"form": "interstitial, 2.4 Å from the plane", "such_places_per_nm2": 8.67, "r²SCAN": {"nearest_site_of_the_clean_cell_A": 1.45, "guest_to_neighbours_A": {"Al": [1.66, 1.67]}, "guest_Voronoi_volume_A3": 12.0, "largest_move_of_the_host_A": 0.26, "guest_Bader_charge_e": -0.95, "segregation_energy_eV": -0.14}}, {"form": "interstitial, on the plane", "such_places_per_nm2": 4.34, "r²SCAN": {"nearest_site_of_the_clean_cell_A": 1.55, "guest_to_neighbours_A": {"Al": [1.76, 1.96, 2.05]}, "guest_Voronoi_volume_A3": 12.5, "largest_move_of_the_host_A": 0.45, "guest_Bader_charge_e": -0.95, "segregation_energy_eV": -0.11}}, {"form": "interstitial, 0.7 Å from the plane", "such_places_per_nm2": 8.67, "r²SCAN": {"nearest_site_of_the_clean_cell_A": 1.42, "guest_to_neighbours_A": {"Cu": [1.64], "Al": [1.82, 1.91]}, "guest_Voronoi_volume_A3": 10.5, "largest_move_of_the_host_A": 0.52, "guest_Bader_charge_e": -0.74, "segregation_energy_eV": 0.27}}, {"form": "interstitial, 1.6 Å from the plane", "such_places_per_nm2": 8.67, "r²SCAN": {"nearest_site_of_the_clean_cell_A": 1.63, "guest_to_neighbours_A": {"Cu": [1.67], "Al": [1.91, 1.98]}, "guest_Voronoi_volume_A3": 10.5, "largest_move_of_the_host_A": 0.28, "segregation_energy_eV": 0.27}}, {"form": "interstitial, 1.3 Å from the plane", "such_places_per_nm2": 8.67, "r²SCAN": {"nearest_site_of_the_clean_cell_A": 1.53, "guest_to_neighbours_A": {"Cu": [1.66], "Al": [1.88, 1.93]}, "guest_Voronoi_volume_A3": 10.6, "largest_move_of_the_host_A": 0.37, "segregation_energy_eV": 0.28}}, {"form": "interstitial, 1.1 Å from the plane", "such_places_per_nm2": 8.67, "r²SCAN": {"nearest_site_of_the_clean_cell_A": 1.49, "guest_to_neighbours_A": {"Cu": [1.67, 1.78], "Al": [1.96, 2.19]}, "guest_Voronoi_volume_A3": 10.0, "largest_move_of_the_host_A": 0.52, "segregation_energy_eV": 0.38}}], "lowest_form": {"segregation_energy_eV": {"r²SCAN": -0.14, "PBEsol": -0.09, "RPBE": -0.07}, "agreement": "The methods agree on the sign. In r²SCAN, PBEsol and RPBE the boundary binds the guest. They span 0.07 eV, or 50% of the largest."}, "cohesion": {"method": "The cell is parted at the weakest cut that was found for the clean boundary (others may be as weak) by 13 Å of vacuum, with a dipole correction, and relaxed. The change in the work of separation is the guest's energy on the faces less that in its lowest form at the boundary (Rice and Wang's measure), so a positive one strengthens it and a negative one embrittles it. This is ideal brittle parting, with no plasticity, and it matters only as far as the guest gathers there. r²SCAN relaxed 5 of the potential's forms on the faces.", "lab_check": "Too few measurements could be compared to pass or fail our changes to cohesion in conducting compounds. r²SCAN had the right sign for 0 of 2 guests that mechanical tests find to strengthen NiAl's boundaries, or for 2 of 2 with the guest left where the cut finds it. No other compound was checked.", "with_the_guest_in_its_lowest_form_on_or_just_under_either_face": {"form": "added, 1.0 Å beyond the outermost plane of a face that ends in Al and Cu", "r²SCAN": {"guest_to_neighbours_A": {"Cu": [1.69], "Al": [1.72]}, "largest_move_of_the_host_A": 0.15, "guest_Bader_charge_e": -0.63, "change_in_work_function_eV": -0.04, "segregation_energy_eV": -0.79}, "change_in_work_of_separation_eV_per_guest": {"r²SCAN": -0.65, "PBEsol": -0.62, "RPBE": -0.59}, "at_this_coverage": {"r²SCAN": {"J_m2": -0.11, "percent_of_the_clean_work": -5.1}}, "agreement": "The methods agree on the sign. In r²SCAN, PBEsol and RPBE it lowers the work of separation of the boundary. They span 0.06 eV, or 9% of the largest."}, "with_the_guest_left_where_that_cut_finds_it": {"form": "added, 0.5 Å beneath the outermost plane of a face that ends in Al and Cu, though open to the vacuum", "r²SCAN": {"guest_to_neighbours_A": {"Al": [1.69, 1.71]}, "largest_move_of_the_host_A": 0.66, "guest_Bader_charge_e": -0.91, "change_in_work_function_eV": -0.02, "segregation_energy_eV": -0.25}, "change_in_work_of_separation_eV_per_guest": {"r²SCAN": -0.11, "PBEsol": -0.15, "RPBE": -0.12}, "at_this_coverage": {"r²SCAN": {"J_m2": -0.02, "percent_of_the_clean_work": -0.9}}, "agreement": "The methods agree on the sign. In r²SCAN, PBEsol and RPBE it lowers the work of this parting, which isn't the easiest. They span 0.04 eV, or 27% of the largest."}}, "structure": {"about": "The lowest form at the boundary, relaxed in r²SCAN, in Å, from the guest outwards. The boundary is normal to z.", "cell": [[9.002, -3.842, 0.0], [6.001, 7.685, 0.0], [0.0, 0.0, 26.559]], "atoms": "H 0.00 0.00 0.00; Al 1.07 -1.27 0.08; Al -1.06 0.45 -1.21; Al 1.14 2.05 0.83; Al -1.05 0.37 2.63; Cu -2.94 0.41 0.48; Al -2.08 -2.01 0.89; Al 2.11 1.24 -1.77; Cu 0.04 2.72 -1.39; Cu -0.02 -1.88 2.42; Al 1.94 -0.38 2.43; Cu 3.07 0.42 0.47; Al -0.92 -2.65 -1.78; Al 0.99 -1.15 -2.97; Al -2.06 2.72 0.06; Cu -2.94 -1.15 -1.38; Cu 0.06 -3.44 0.46; Cu 0.05 1.21 -3.28; Cu 3.03 -1.12 -1.40; Al -2.03 -0.30 -3.67; Al -0.94 3.33 2.43; Al 2.10 -3.52 -1.11; Cu 0.06 4.28 0.47; Cu -3.00 1.96 2.43; Cu 3.03 1.98 2.46; Al -3.93 1.21 -1.75; Al -2.01 2.71 -2.95; Al 3.97 -1.97 0.87; Al 0.98 1.89 4.02; Al 1.96 -3.46 2.44; Al -4.01 -0.46 2.44; Al 3.97 2.72 0.06; Al 2.07 4.23 -1.09; Al -2.04 -1.99 4.02; Al 0.95 -1.12 4.80; Al -0.94 -4.34 2.43; Cu -2.97 -2.63 -3.29; Al -5.04 -1.13 0.06; Al 0.99 3.55 -3.62; Cu 0.04 -4.98 -1.40; Cu 0.03 -0.29 -5.17; Cu 3.04 -2.63 -3.29; Al 5.08 0.38 -1.08; Al 1.96 4.24 2.50; Cu -2.96 0.42 4.41; Cu 3.07 0.42 4.39; Al 2.08 1.21 -4.83; Al 3.99 -0.29 -3.62; Al -0.92 5.05 -1.76; Al 4.96 0.37 2.43; Cu 0.08 -3.42 4.39; Al -0.93 -2.63 -4.83; Al 0.99 -4.13 -3.63; Al 4.00 2.71 -2.96; Al -2.07 2.73 4.80; Al -5.00 -1.13 -2.95; Al -0.93 2.05 -5.49; Al 3.95 -1.97 3.99; Al -0.93 0.39 5.92; Cu 0.06 4.27 4.39; Al 2.08 -1.79 -5.50; Al -3.93 1.21 -4.83; Cu -6.02 -1.88 2.43; Al 3.95 2.74 4.80; Cu 0.03 2.72 6.25; Cu -2.97 3.55 -5.16; Cu 3.03 3.55 -5.17; Cu 6.04 1.21 -3.29; Al -3.93 -1.79 -5.50; Al -2.02 -0.29 -6.69; Cu -2.97 -1.12 6.25; Cu 3.04 -1.11 6.24; Al 2.07 1.23 6.61; Al -0.92 5.04 -4.82; Al -5.07 -1.11 4.80; Al -0.93 -2.61 6.61; Al 2.07 -3.45 5.93; Al 6.97 1.85 0.86; Cu 0.02 -1.78 -7.05; Al 0.99 0.55 -7.36; Al 2.07 4.23 5.94; Al 0.98 3.55 -6.69; Al 5.08 2.06 -5.50; Al -3.93 1.23 6.61; Al 3.98 -0.29 -6.69; Al 5.07 0.39 5.93; Cu -5.98 -0.30 -5.16; Al 0.98 -4.13 -6.69; Cu -2.98 2.06 -7.05; Al 0.99 -1.12 7.80; Cu 3.03 2.06 -7.05; Cu 0.04 -4.96 6.24; Cu 0.03 1.22 8.13; Al 6.96 1.85 4.00; Al -2.01 -3.29 -7.36; Al -0.93 5.07 6.61; Al -2.01 2.72 7.80; Al -2.02 -0.27 8.47; Al -0.88 2.06 -8.50; Al -2.01 4.39 -7.36; Al -5.01 0.55 -7.36; Al 2.12 -1.78 -8.50; Cu -2.97 -2.62 8.13; Cu 3.03 -2.61 8.13; Al 3.99 2.73 7.80; Al 0.98 3.57 8.47; Al -5.01 -1.12 7.80; Al 3.99 -0.27 8.47; Al -0.91 -0.92 -9.30; Cu 2.99 0.53 -8.91; Cu -5.98 -1.78 -7.05; Cu -3.01 0.53 -8.91; Al 0.99 -4.11 8.47; Cu -0.01 -3.31 -8.91; Al -3.88 -1.78 -8.50; Cu -0.01 4.37 -8.91; Al 2.07 1.22 9.66; Al 2.09 2.93 -9.30; Cu 0.02 -0.28 10.00; Al -0.93 -2.62 9.66; Al 5.13 2.06 -8.50; Cu 6.03 1.23 8.13; Al -3.93 1.22 9.66; Al -0.93 2.07 10.33; Al 5.09 -0.92 -9.30; Al 2.09 -4.76 -9.30; Al 2.07 -1.78 10.33; Al 1.10 0.57 -10.86; Al -0.93 5.06 9.66; Cu -2.98 3.56 10.00; Cu 3.03 3.56 10.00; Al -1.97 1.44 -10.86; Al 1.03 -2.40 -10.86; Al -3.94 -1.78 10.34; Cu 0.06 2.83 -10.86; Cu -2.94 -1.01 -10.86; Cu 3.06 -1.01 -10.86; Al -1.90 -3.27 -10.86; Cu -5.98 -0.28 10.00; Al 4.03 1.44 -10.86; Al 5.07 2.07 10.34; Al -2.02 -0.28 11.52; Al -1.90 4.42 -10.86; Cu 0.06 -4.85 -10.86; Al -4.90 0.57 -10.86; Cu 0.02 -1.78 11.89; Al 0.98 3.56 11.52; Al -4.97 -2.40 -10.86; Al 3.98 -0.28 11.52; Al 0.99 0.56 12.20; Al 0.98 -4.12 11.52; Cu -2.98 2.07 11.89; Cu 3.02 2.06 11.89; Al -0.91 -0.92 -12.43; Al -2.01 -3.29 12.20; Al 2.09 2.93 -12.43; Al -2.01 4.40 12.20; Cu 2.99 0.53 -12.82; Cu -3.01 0.53 -12.82; Al -5.01 0.56 12.20; Cu -0.01 -3.31 -12.82; Al -0.88 2.06 -13.23; Cu -5.98 -1.78 11.89; Al 5.09 -0.92 -12.43; Al 2.09 -4.76 -12.43; Al 2.12 -1.78 -13.23; Cu -0.01 4.37 -12.82; Al -3.88 -1.78 -13.23; Al 5.12 2.06 -13.23"}, "run_times": ["relaxations with the learned potential PET-MAD, which propose the guest's sites, 3 runs (96 to 168 atoms): 156 to 553 s each on 16 vCPUs (AMD EPYC, Intel Xeon).", "r²SCAN relaxation, 17 runs (96 to 169 atoms): 94 to 548 s each on 8 vCPUs (AMD EPYC).", "r²SCAN single point, with a search for lower electronic states, in the DFT code, 3 runs (96 to 97 atoms): 359 to 418 s each on 8 vCPUs (AMD EPYC).", "PBEsol stresses of the perfect crystal, for its lattice, in the DFT code (6 atoms): 51 s on 16 vCPUs (AMD EPYC).", "PBEsol single point, with a search for lower electronic states, in the DFT code, 2 runs (96 to 97 atoms): 186 to 230 s each on 8 vCPUs (AMD EPYC, Intel Xeon).", "RPBE stresses of the perfect crystal, for its lattice, in the DFT code (6 atoms): 49 s on 16 vCPUs (AMD EPYC).", "RPBE single point, with a search for lower electronic states, in the DFT code, 2 runs (96 to 97 atoms): 233 to 235 s each on 8 vCPUs (AMD EPYC).", "r²SCAN single point, with a search for lower electronic states, in the DFT code, 4 runs (168 to 169 atoms): 34 to 53 s each on one H100.", "r²SCAN single point, with a search for lower electronic states, in the DFT code, 6 runs (168 to 169 atoms): 30 to 49 s each on one H200.", "PBEsol single point, with a search for lower electronic states, in the DFT code, 3 runs (168 to 169 atoms): 21 to 30 s each on one H100.", "RPBE single point, with a search for lower electronic states, in the DFT code, 4 runs (168 to 169 atoms): 20 to 29 s each on one H200.", "r²SCAN relaxation, 6 runs (168 to 169 atoms): 10 to 14 s each on one H200.", "r²SCAN relaxation, 2 runs (168 to 169 atoms): 12 to 14 s each on one H100.", "PBEsol single point, with a search for lower electronic states, in the DFT code, 2 runs (168 to 169 atoms): 27 to 32 s each on one H200.", "RPBE single point, with a search for lower electronic states, in the DFT code (169 atoms): 32 s on one H100."]}